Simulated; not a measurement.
{"formula": "C6H13Cl2Fe2NO11", "space_group": "Cc", "property": "orbital make-up of the electronic states", "method": {"name": "r²SCAN+U+rVV10 (U = 2.5 eV on Fe), with Löwdin's projections of the states", "program": "our DFT code", "known_error": "In our tests on eleven compounds of Cr to Ni, VASP's U, which acts on other orbitals than our DFT code's, gave the d states 1 to 9 points more of the valence edge, in one made the lowest empty state another band's, and moved the d states' centre up by up to 0.4 eV and the anion's p down by up to 0.6 in the five where those were compared, while another choice of orbitals often changes a share by 10 to 60% of itself."}, "notes": ["Our DFT code projects the states on free atoms' orbitals, made orthogonal by Löwdin's method, and our own script averages over energy, so counts and shares are approximate.", "A shell's centre is the mean energy of the middle 80% of its filled states, over all its element's atoms, and its marks are the means around their 10% and 90% points. Its count includes its share of the bonds, so a formally empty shell has one too.", "Energies are from the valence-band top, and states are counted down to −12 eV. A shell may have gaps between its marks, so its centre is a mean and needn't be a level. Weight in a distant band can pull a mark far out, and the centre too.", "The U lowers the filled states of the shell that it acts on and raises the empty ones, so these figures depend on its size.", "The shares of the highest filled and the lowest empty state are means over any states that are degenerate with them. Those within 0.3 eV can differ, since a flatter band nearby can outweigh that state.", "The rest of the states lies in shells that aren't named, such as most elements' outer s, or in no orbital, as between the atoms. Most metals' empty p shells aren't projected on, so their neighbours' counts and shares take in part of that weight.", "The remaining notes are on the crystal's structure and ground state.", "In our tests on oxides, the gap in r²SCAN with a U missed measured ones by 0.5 eV on average, and was about as often too wide as too narrow.", "r²SCAN+U+rVV10 can choose the wrong magnetic order, or give one to a crystal that really has none."], "caution": "Some of these results are doubtful; see the notes after them.", "structure": {"cell": {"a": 9.024, "b": 14.482, "c": 12.971, "beta": 113}, "sites": [["N", "4a", 0.0027, 0.1112, 0.0004], ["H", "4a", 0.0353, 0.2426, 0.9464], ["H", "4a", -0.0108, 0.0725, 0.9306], ["H", "4a", 0.072, 0.0583, 0.3749], ["H", "4a", 0.1231, 0.1113, 0.0513], ["H", "4a", 0.161, 0.4273, 0.5591], ["H", "4a", 0.1924, 0.323, 0.4045], ["H", "4a", 0.2424, 0.2194, 0.3548], ["H", "4a", 0.2796, 0.3262, 0.3034], ["H", "4a", 0.3285, 0.5516, 0.5856], ["H", "4a", 0.389, 0.4217, 0.8404], ["H", "4a", 0.4469, 0.2588, 0.5464], ["H", "4a", 0.4403, 0.4223, 0.5416], ["H", "4a", 0.3909, 0.4873, 0.6931], ["Fe", "4a", 0.0325, 0.2988, 0.6205], ["Fe", "4a", 0.4083, 0.0395, 0.8999], ["C", "4a", 0.0589, 0.4296, 0.7912], ["C", "4a", 0.1655, 0.1677, 0.7912], ["C", "4a", 0.2804, 0.2906, 0.3778], ["C", "4a", 0.2905, 0.1833, 0.7399], ["C", "4a", 0.3783, 0.0847, 0.2238], ["C", "4a", 0.4462, 0.2916, 0.4706], ["O", "4a", 0.0374, 0.2124, 0.7512], ["O", "4a", 0.0615, 0.3902, 0.5222], ["O", "4a", 0.098, 0.4788, 0.8774], ["O", "4a", 0.1526, 0.3908, 0.755], ["O", "4a", 0.202, 0.1101, 0.8698], ["O", "4a", 0.255, 0.2424, 0.6627], ["O", "4a", 0.2837, 0.0419, 0.2553], ["O", "4a", 0.3356, 0.4881, 0.6107], ["O", "4a", 0.3401, 0.1392, 0.1416], ["O", "4a", 0.4153, 0.1359, 0.7794], ["O", "4a", 0.4649, 0.4668, 0.8345], ["Cl", "4a", 0.344, 0.065, 0.5079], ["Cl", "4a", 0.3815, 0.307, 0.9923]], "relaxed_in": "r²SCAN+U+rVV10 (U = 2.5 eV on Fe)", "starting_structure": "a measured one from the Crystallography Open Database"}, "values": {"filled_shells": {"N 2p": {"electrons_per_atom": 3.9, "centre_eV": -6.44, "lower_mark_eV": -8.4, "upper_mark_eV": -2.8}, "H 1s": {"electrons_per_atom": 0.5, "centre_eV": -5.12, "lower_mark_eV": -8.4, "upper_mark_eV": -1.9}, "Fe 3d": {"electrons_per_atom": 5.7, "centre_eV": -5.49, "lower_mark_eV": -7.4, "upper_mark_eV": -1.5}, "C 2p": {"electrons_per_atom": 2.3, "centre_eV": -5.01, "lower_mark_eV": -10.0, "upper_mark_eV": -1.8}, "O 2p": {"electrons_per_atom": 4.8, "centre_eV": -3.58, "lower_mark_eV": -7.5, "upper_mark_eV": -0.9}, "Cl 3p": {"electrons_per_atom": 5.6, "centre_eV": -0.97, "lower_mark_eV": -2.6, "upper_mark_eV": -0.4}}, "shares_within_0.3_eV_of_the_valence_band_top_percent": {"O 2p": 52, "Cl 3p": 30, "Fe 3d": 10, "C 2p": 3, "the rest": 4}, "shares_within_0.3_eV_of_the_conduction_band_bottom_percent": {"Fe 3d": 87, "O 2p": 7, "Cl 3p": 3, "C 2p": 3, "the rest": 1}, "shares_of_the_highest_filled_state_percent": {"O 2p": 51, "Cl 3p": 30, "Fe 3d": 11, "C 2p": 4, "the rest": 5}, "shares_of_the_lowest_empty_state_percent": {"Fe 3d": 85, "O 2p": 6, "Cl 3p": 4, "C 2p": 3, "the rest": 1}}, "ground_state": {"method": "r²SCAN+U+rVV10", "program": "our DFT code", "energy_above_hull_meV_per_atom": 101, "magnetic_order": "ferrimagnetic"}, "notes_on_the_results": {"notes": ["What a shell has below the lowest energy that is counted, as in the 2s bands of N, O and F, is left out, so its count can be short. That limit may run through a band here, so the marks and centres of C 2p may depend on it.", "The remaining notes are on the crystal's structure and ground state.", "Its opposed Fe moments are equal, as in an antiferromagnet, and it counts as ferrimagnetic only because no symmetry relates their sites."]}, "run_times": {"this_property": ["Our DFT code, r²SCAN+U+rVV10 single point with density of states (70 atoms, 48 k-points, 320-point k-mesh for the density of states, spin-polarised): 12 min on 16 vCPUs (AMD EPYC)."]}}